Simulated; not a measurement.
{"formula": "CuAgZnGa", "space_group": "P4mm", "property": "orbital make-up of the electronic states", "method": {"name": "r²SCAN, with Löwdin's projections of the states", "program": "our DFT code", "known_error": "In our tests on 61 crystals, our DFT code and VASP agreed within 0.05 eV on a centre and 1 point on a share nine times in ten, but another choice of orbitals often changes a share by 10 to 60% of itself, and typically moves a centre by 0.1 eV, or by 0.3 for an early metal's d and 0.7 for a metal's p."}, "notes": ["Our DFT code projects the states on free atoms' orbitals, made orthogonal by Löwdin's method, and our own script averages over energy, so counts and shares are approximate.", "A shell's centre is the mean energy of the middle 80% of its filled states, over all its element's atoms, and its marks are the means around their 10% and 90% points. Its count includes its share of the bonds, so a formally empty shell has one too.", "In our tests against measurement (in arXiv:1505.05245 and arXiv:2007.11150), r²SCAN put the d states of Zn and Cd 1.6 to 3.2 eV too high.", "Energies are from the Fermi level, and states are counted down to −12 eV, or −17 for Zn 3d, Ga 4s and Ga 4p. A shell may have gaps between its marks, so its centre is a mean and needn't be a level. Weight in a distant band can pull a mark far out, and the centre too.", "Densities of states are of both spins, and are converged to about 5%, except beside narrow peaks and in dips. Those at the Fermi level are averaged over about 0.1 eV, so beside a steep edge they take in its tail."], "caution": "Some of these results are doubtful; see the notes after them.", "values": {"filled_shells": {"Cu 3d": {"electrons_per_atom": 9.8, "centre_eV": -3.72, "lower_mark_eV": -4.9, "upper_mark_eV": -2.8}, "Ag 4d": {"electrons_per_atom": 9.8, "centre_eV": -5.53, "lower_mark_eV": -6.9, "upper_mark_eV": -4.3}, "Zn 3d": {"electrons_per_atom": 10.0, "centre_eV": -7.93, "lower_mark_eV": -8.3, "upper_mark_eV": -7.2}, "Ga 4s": {"electrons_per_atom": 1.2, "centre_eV": -6.88, "lower_mark_eV": -10.6, "upper_mark_eV": -1.3}, "Ga 4p": {"electrons_per_atom": 2.6, "centre_eV": -4.28, "lower_mark_eV": -8.8, "upper_mark_eV": -0.9}}, "states_at_the_fermi_level_per_eV_per_atom": 0.24, "mean_states_per_eV_per_atom_in_ranges_from_the_fermi_level": {"−1.5 to 0 eV": 0.27, "−0.3 to 0 eV": 0.23, "0 to 0.3 eV": 0.26, "0 to 1.5 eV": 0.28}, "shares_at_the_fermi_level_percent": {"Ga 4p": 28, "Ga 4s": 13, "Cu 3d": 8, "Ag 4d": 4, "Zn 3d": 1, "the rest": 46}, "states_at_the_fermi_level_per_eV_per_atom_of_its_element": {"Cu 3d": 0.08, "Ag 4d": 0.042, "Zn 3d": 0.005, "Ga 4s": 0.12, "Ga 4p": 0.26}}, "structure": {"cell": {"a": 2.808, "c": 7.37}, "sites": [["Cu", "1a", 0, 0, 0], ["Ag", "1a", 0, 0, 0.49], ["Zn", "1b", 0.5, 0.5, 0.2205], ["Ga", "1b", 0.5, 0.5, 0.7778]], "relaxed_in": "r²SCAN", "starting_structure": "a calculated one from the Alexandria database"}, "ground_state": {"method": "r²SCAN", "program": "our DFT code", "energy_above_hull_meV_per_atom": 80, "magnetic_order": "none"}, "notes_on_the_results": {"notes": ["Within 1.5 eV of the Fermi level the density of states, per eV and atom and averaged over about 0.1 eV, is highest (0.34) at the lower end of that range. Within 1.5 eV of the Fermi level it is lowest (0.23) at −0.30 eV.", "The rest of the states lies in shells that aren't named, such as most elements' outer s, or in no orbital, as between the atoms. At the Fermi level it is so large that the named shells are a poor description. Most metals' empty p shells aren't projected on, so their neighbours' counts and shares take in part of that weight."]}, "run_times": {"this_property": ["Our DFT code, r²SCAN single point with density of states (4 atoms, 845 k-points, 4,761-point k-mesh for the density of states): 56 s on 4 vCPUs (Intel Xeon)."]}}